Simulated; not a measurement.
{"formula": "CdZn3Se4", "space_group": "P-43m", "property": "orbital make-up of the electronic states", "method": {"name": "r²SCAN, with Löwdin's projections of the states", "program": "our DFT code", "known_error": "In our tests on 61 crystals, our DFT code and VASP agreed within 0.05 eV on a centre and 1 point on a share nine times in ten, but another choice of orbitals often changes a share by 10 to 60% of itself, and typically moves a centre by 0.1 eV, or by 0.3 for an early metal's d and 0.7 for a metal's p."}, "notes": ["Our DFT code projects the states on free atoms' orbitals, made orthogonal by Löwdin's method, and our own script averages over energy, so counts and shares are approximate.", "A shell's centre is the mean energy of the middle 80% of its filled states, over all its element's atoms, and its marks are the means around their 10% and 90% points. Its count includes its share of the bonds, so a formally empty shell has one too.", "In our tests against measurement (in arXiv:1505.05245 and arXiv:2007.11150), r²SCAN put the d states of Zn and Cd 1.6 to 3.2 eV too high.", "Energies are from the valence-band top, and states are counted down to −17 eV. A shell may have gaps between its marks, so its centre is a mean and needn't be a level. Weight in a distant band can pull a mark far out, and the centre too.", "The shares of the highest filled and the lowest empty state are means over any states that are degenerate with them. Those within 0.3 eV can differ, since a flatter band nearby can outweigh that state.", "These states are calculated without spin–orbit coupling, which would split Se 4p.", "The remaining notes are on the crystal's structure and ground state.", "The gap in r²SCAN is typically 20 to 30% too narrow, by our tests."], "caution": "Some of these results are doubtful; see the notes after them.", "values": {"filled_shells": {"Cd 4d": {"electrons_per_atom": 10.0, "centre_eV": -7.91, "lower_mark_eV": -8.0, "upper_mark_eV": -7.7}, "Zn 3d": {"electrons_per_atom": 10.0, "centre_eV": -6.36, "lower_mark_eV": -6.6, "upper_mark_eV": -6.0}, "Se 4p": {"electrons_per_atom": 5.2, "centre_eV": -2.33, "lower_mark_eV": -5.1, "upper_mark_eV": -0.7}}, "shares_within_0.3_eV_of_the_valence_band_top_percent": {"Se 4p": 91, "Zn 3d": 5, "Cd 4d": 2, "the rest": 3}, "shares_within_0.3_eV_of_the_conduction_band_bottom_percent": {"Se 4p": 8, "the rest": 92}, "shares_of_the_highest_filled_state_percent": {"Se 4p": 92, "Zn 3d": 5, "Cd 4d": 2, "the rest": 2}, "shares_of_the_lowest_empty_state_percent": {"the rest": 100}}, "structure": {"cell": {"a": 5.783}, "sites": [["Cd", "1a", 0, 0, 0], ["Zn", "3c", 0, 0.5, 0.5], ["Se", "4e", 0.2615, 0.2615, 0.2615]], "relaxed_in": "r²SCAN", "starting_structure": "a calculated one from the Materials Project"}, "ground_state": {"method": "r²SCAN", "program": "our DFT code", "energy_above_hull_meV_per_atom": 14, "magnetic_order": "none"}, "notes_on_the_results": {"notes": ["At the conduction-band bottom the band is so light that few k-points lie near it, so the shares within 0.3 eV of it may be off by 10 points.", "The rest of the states lies in shells that aren't named, such as most elements' outer s, or in no orbital, as between the atoms. At the conduction-band bottom it is so large that the named shells are a poor description. Most metals' empty p shells aren't projected on, so their neighbours' counts and shares take in part of that weight.", "The remaining notes are on the crystal's structure and ground state.", "Learned potentials relaxed some other structures of this formula and put them higher, and DFT didn't calculate them, so one may still be lower."]}, "run_times": {"this_property": ["Our DFT code, r²SCAN single point with density of states (8 atoms, 5×5×5 k-mesh, 10×10×10 k-mesh for the density of states): 8 s on 16 vCPUs (AMD EPYC)."]}}